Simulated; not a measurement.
{"formula": "BaCa2Mg2Sn2", "space_group": "R-3m", "property": "relaxed structure and formation energy", "method": {"name": "r²SCAN", "program": "dft", "known_error": "On alloys and other crystals with few anions or none in our tests, it missed measured formation enthalpies by 0.05 eV per atom and volumes by 1.5% on average. Its competing phases and elements may have used any of our builds. Put on one zero, their energies agreed within 0.13 meV per atom in nine of ten, but about one magnetic run in fifty ended in another state."}, "notes": ["A learned potential took the relaxation's first steps, and DFT finished it. No distortion of lower symmetry was looked for, except any that an order of spins or orbitals brings, so the crystal may be unstable against one.", "The values with spin–orbit coupling rest on a further run, with no atom moved. All the others leave it out.", "The hull is built from a list of measured and predicted phases of these elements, in the same method. Most of those were relaxed by a learned potential and then loosely by DFT, which in a few left the potential's cell as it was.", "The states at the Fermi level are averaged over about 0.1 eV.", "The formation energy is relative to bcc Ba, fcc Ca, hcp Mg and grey Sn.", "Our list of phases has no other structure of this formula, so none was compared.", "r²SCAN puts grey tin, the reference for Sn, about 0.1 eV per atom too far below white tin, the metal (against the real difference in Mehl et al., arXiv:2010.07168). So a metal's formation energy can be about 0.1 eV too high for each Sn atom, as our fit to measured intermetallics also finds, with a wide scatter. That changes its energy above the hull only where elemental Sn is a competing phase."], "values": {"formation_energy_eV_per_atom": -0.547, "energy_above_hull_meV_per_atom": 87, "cohesive_energy_eV_per_atom": 2.85, "band_gap_eV": 0.0, "states_at_fermi_level_per_eV_per_atom": 0.2, "unenhanced_sommerfeld_coefficient_mJ_per_K2_per_mol_of_atoms": 0.47, "density_g_per_cm3": 3.84, "volume_Å3_per_atom": 31.13, "magnetic_order": "none", "formation_energy_with_spin_orbit_eV_per_atom": -0.548, "band_gap_with_spin_orbit_eV": 0.0, "states_at_fermi_level_with_spin_orbit_per_eV_per_atom": 0.2, "dimensions_of_bonding": 3, "is_polar": false, "nearest_neighbours_Å": {"Mg–Sn": 2.99, "Ca–Mg": 3.14, "Ba–Sn": 3.76}, "neighbours": {"Ba": "6 Sn at 3.76 Å, 2 Ca at 4.04 Å and 6 Mg at 4.14 Å", "Ca": "3 Mg at 3.14 Å, 4 Sn (1 at 3.34 and 3 at 3.38 Å), 3 Ca at 3.37 Å and 1 Ba at 4.04 Å [3 more Mg at 4.04 Å]", "Mg": "3 Sn at 2.99 Å, 3 Ca at 3.14 Å, 1 Mg at 3.89 Å and 3 Ba at 4.14 Å [3 more Ca at 4.04 Å]", "Sn": "3 Mg at 2.99 Å, 4 Ca (1 at 3.34 and 3 at 3.38 Å) and 3 Ba at 3.76 Å"}, "lowest_mixture_of_other_formulas": [{"formula": "CaMgSn", "space_group": "Pnma", "share_of_atoms": 0.474, "formation_energy_eV_per_atom": -0.65, "structure_is_from": "the Materials Project"}, {"formula": "BaCaSn", "space_group": "Pnma", "share_of_atoms": 0.384, "formation_energy_eV_per_atom": -0.826, "structure_is_from": "the Materials Project"}, {"formula": "Ba2Mg17", "space_group": "R-3m", "share_of_atoms": 0.143, "formation_energy_eV_per_atom": -0.068, "structure_is_from": "the Materials Project"}], "energy_above_that_mixture_meV_per_atom": 87}, "structure": {"cell": {"a": 5.084, "c": 29.204}, "sites": [["Ba", "3a", 0, 0, 0], ["Ca", "6c", 0, 0, 0.1384], ["Mg", "6c", 0, 0, 0.4334], ["Sn", "6c", 0, 0, 0.2526]], "relaxed_in": "r²SCAN", "before_relaxation": {"source": "a calculated one from the Alexandria database", "space_group": "R-3m", "cell": {"a": 5.122, "c": 29.021}, "sites": [["Ba", "3a", 0, 0, 0], ["Ca", "6c", 0, 0, 0.138], ["Mg", "6c", 0, 0, 0.4338], ["Sn", "6c", 0, 0, 0.2534]]}}, "notes_on_the_results": {"notes": ["No moments survive from a start with parallel spins.", "Its electrons could fill whole bands, but these overlap the next by at least 0.82 eV."]}, "run_times": {"relaxation_and_ground_state": ["The learned potential PET-MAD, first guess at the structure, which DFT may not use (7 atoms): 9 s on 4 vCPUs (AMD EPYC).", "r²SCAN single point, 4 runs (7 atoms): from 4 s (196 k-points, light settings) to 8 s (49 k-points, spin-polarised) on 4 vCPUs, summing to 25 s.", "r²SCAN relaxation (7 atoms, 242 k-points, 5 steps): 8 s on 16 vCPUs (AMD EPYC).", "r²SCAN single point with band energies (7 atoms, 256 k-points, bands at 150 k-points): 8 s on 16 vCPUs (AMD EPYC).", "r²SCAN single point with density of states (7 atoms, 100 k-points, 800-point k-mesh for the density of states): 17 s on 4 vCPUs (AMD EPYC).", "r²SCAN+SOC single point with density of states (7 atoms, 100 k-points, 800-point k-mesh for the density of states): 17 s on 16 vCPUs (AMD EPYC).", "Together these used 12 vCPU-minutes."]}}